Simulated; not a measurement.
{"formula": "BaCa2MgPd", "space_group": "P4/mmm", "property": "orbital make-up of the electronic states", "method": {"name": "r²SCAN, with Löwdin's projections of the states", "program": "our DFT code", "known_error": "In our tests on 61 crystals, our DFT code and VASP agreed within 0.05 eV on a centre and 1 point on a share nine times in ten, but another choice of orbitals often changes a share by 10 to 60% of itself, and typically moves a centre by 0.1 eV, or by 0.3 for an early metal's d and 0.7 for a metal's p."}, "notes": ["Our DFT code projects the states on free atoms' orbitals, made orthogonal by Löwdin's method, and our own script averages over energy, so counts and shares are approximate.", "The remaining notes are on the crystal's structure and ground state.", "r²SCAN can give a metal moments that are too large, or that the real one lacks, and can choose the wrong order."], "caution": "Some of these results are doubtful; see the notes after them.", "values": {"filled_shells": null, "shares_at_the_fermi_level_percent": null}, "structure": {"cell": {"a": 5.625, "c": 5.449}, "sites": [["Ba", "1a", 0, 0, 0], ["Ca", "2e", 0, 0.5, 0.5], ["Mg", "1c", 0.5, 0.5, 0], ["Pd", "1d", 0.5, 0.5, 0.5]], "relaxed_in": "r²SCAN", "starting_structure": "a calculated one from the Alexandria database"}, "ground_state": {"method": "r²SCAN", "program": "our DFT code", "energy_above_hull_meV_per_atom": 63, "magnetic_order": "ferromagnetic"}, "notes_on_the_results": {"notes": ["A run for this analysis departs from the ground state's: a moment differs by 0.82 μB. So one of the two isn't converged, or they are in different states. For that reason its figures, which follow, don't count as the crystal's values. Filled states per atom, of the shells that this analysis covers, with their centre, and in brackets their mean energies around the 10% and the 90% mark: Ba 5p, 6.0 electrons at −14.52 eV (−14.56 to −14.48); Pd 4d, 9.7 electrons at −3.14 eV (−3.34 to −2.92). Energies are from the Fermi level, and states are counted down to −12 eV, or −17 for Ba 5p. A shell may have gaps between its marks, and a little weight in a distant band can pull either one far out.", "A run for this analysis departs from the ground state's: a moment differs by 0.82 μB. So one of the two isn't converged, or they are in different states. For that reason its figures, which follow, don't count as the crystal's values. States at the Fermi level, per eV and per atom of each element: Ba 5d 1.067, Ca 3d 0.378 and Pd 4d 0.051. So the states there are 40% Ba 5d, 29% Ca 3d, 2% Pd 4d and 29% in other orbitals. The d shells of Ba and Ca are wide enough to take in part of their neighbours' states, so their shares can be too high. All the states, of both spins, per eV and atom: 0.530 at the Fermi level. Below it they average 0.994 over 0.3 eV and 0.593 over 1.5 eV, and above it 0.786 and 0.840. Averaged over about 0.1 eV, the curve that gives those means has 0.965 at its own Fermi level, so the figures at the Fermi level depend much on how the states are smeared and sampled. Within 1.5 eV of the Fermi level, and averaged over about 0.1 eV, that density is highest (1.28) at +1.30 eV. It is lowest (0.36) at −1.45 eV."]}, "run_times": {"this_property": ["Our DFT code, r²SCAN single point with density of states, 8 runs (5 atoms, 12×12×12 k-mesh for the density of states, spin-polarised): from 22 s (7×7×7 k-mesh) to 62 s (10×10×10 k-mesh) on 16 vCPUs, summing to 4.6 min.", "Of these, the runs added for the analysis of the shells (methods run: r²SCAN) used 28 vCPU-minutes.", "Of these, the runs added for the analysis of the Fermi level (methods run: r²SCAN) used 46 vCPU-minutes.", "A calculation may also rest on runs that weren't added for it."]}}